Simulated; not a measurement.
{"formula": "ScTiCu4ZnAl", "space_group": "P4/mmm", "property": "electric field gradients and quadrupole couplings", "method": {"name": "r²SCAN", "program": "dft", "known_error": "In our tests on 74 crystals, 83 quadrupole couplings of various elements lay typically 10% from the measured ones, and within 25% four times in five, though small ones can be far off."}, "notes": ["The gradients are for atoms at rest. Vzz is the tensor's principal value of largest size. A coupling is the size of eQVzz/h, for the isotope's tabulated quadrupole moment Q (Stone, IAEA, INDC(NDS)-0833, 2021)."], "caution": "Some of these results are doubtful; see the notes after them.", "structure": {"cell": {"a": 4.295, "c": 5.994}, "sites": [["Sc", "1a", 0, 0, 0], ["Ti", "1d", 0.5, 0.5, 0.5], ["Cu", "4i", 0, 0.5, 0.264], ["Zn", "1b", 0, 0, 0.5], ["Al", "1c", 0.5, 0.5, 0]], "relaxed_in": "r²SCAN", "starting_structure": "a calculated one from the Open Quantum Materials Database"}, "values": {"sites": {"Sc": {"Vzz_1e21_V_per_m2": -0.26, "asymmetry": 0.0, "isotope": "45Sc", "quadrupole_coupling_size_MHz": 1.38, "highest_NQR_line_MHz": 0.296}, "Ti": {"Vzz_1e21_V_per_m2": 0.07, "asymmetry": 0.0, "isotope": "49Ti", "quadrupole_coupling_size_MHz": 0.42, "highest_NQR_line_MHz": 0.09}, "Cu": {"Vzz_1e21_V_per_m2": -0.26, "asymmetry": 0.24, "Vzz_axis": "at right angles to c", "isotope": "63Cu", "quadrupole_coupling_size_MHz": 1.37, "highest_NQR_line_MHz": 0.689}, "Zn": {"Vzz_1e21_V_per_m2": 1.38, "asymmetry": 0.0, "isotope": "67Zn", "quadrupole_coupling_size_MHz": 4.06, "highest_NQR_line_MHz": 1.22}, "Al": {"Vzz_1e21_V_per_m2": -0.39, "asymmetry": 0.0, "isotope": "27Al", "quadrupole_coupling_size_MHz": 1.38, "highest_NQR_line_MHz": 0.413}}}, "ground_state": {"method": "r²SCAN", "program": "dft", "energy_above_hull_meV_per_atom": 2, "magnetic_order": "none"}, "notes_on_the_results": {"notes": ["At Cu, a coarser mesh of k-points changes the gradient by 16%.", "By Löwdin's projections, Cu's d orbitals hold 9.70 electrons, and dxy + dx²−y² − (dxz + dyz)/2 − dz² is −0.02, with z along the axis of Vzz. These counts move charge from anions to cations, so they compare only between sites with like neighbours, and to about 0.03 electron. A positive imbalance makes Vzz more positive, but uneven p orbitals, which aren't counted, often outweigh it.", "At Sc, Ti, Zn and Al, a coarser mesh of k-points may change the gradient by up to a quarter, or by 0.04 × 10²¹ V/m² where it is small."]}, "run_times": {"this_property": ["r²SCAN single point with electric field gradients (8 atoms, 3,528 k-points): 16 s on 16 vCPUs (AMD EPYC).", "r²SCAN single point with electric field gradients (8 atoms, 1,694 k-points): 34 s on 4 vCPUs (AMD EPYC).", "r²SCAN single point (8 atoms, 768 k-points): 22 s on 4 vCPUs (AMD EPYC).", "Together these used 8.0 vCPU-minutes."]}}